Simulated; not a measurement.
{"step": "CH3CH(CH2)CH3* → CH3C(CH2)CH3* + H*", "abbreviations": {"CH3CH(CH2)CH3": "isobutyl, C4H9"}, "face": "NiAl(110)", "about": "Part of a network of reactions for the thermal atomic layer deposition of NiAl on itself. The slab was cut from the crystal at rev-vdW-DF2's lattice (a = 2.881 Å), and is 6.2 Å thick, with its lowest 50% of atoms held and Al and Ni outermost. In rev-vdW-DF2 it had the lowest surface energy of 8 endings of 5 low-index faces that aren't polar, each in its smallest cell, at chemical potentials midway between those of the film's equilibria with its two neighbouring solids. In rev-vdW-DF2's tests of this slab with Cl, CO and an adatom, a finer k-mesh than the energies' moved an energy of adsorption by up to 0.02 eV (1.2%), a wider cell (where the site was the same) by 0.01 eV (1.1%), and more held layers by 0.04 eV (2.9%), where the percentages are of those energies' mean size.", "method": "Plane-wave PAW DFT in our DFT code. rev-vdW-DF2 made the structures and vibrations, from starts that learned potentials proposed, and r²SCAN+rVV10, optB88-vdW and RPBE are single points on those structures. optB88-vdW is close kin to rev-vdW-DF2, so their agreement shows little, and RPBE has no dispersion, so it binds large fragments too weakly. A star marks what is adsorbed. Each fragment is alone in its cell on a clean face, where a film that grows is crowded and rough. Energies are electronic, with no zero-point energy unless they say so. The slab is Al32Ni32, with its lowest 32 atoms held, in a cell of 0.94 nm² by 25 Å, with a dipole correction. Its k-mesh is 2×2 shifted for structures and 3×3 for energies, which are extrapolated from a Gaussian smearing of 0.2 eV. Each energy had a search for lower electronic states. rev-vdW-DF2's also tested for a magnet, and the other methods have spin only where it found one. Wavenumbers are with the slab held still, so by the reduced mass the stretch of a bond to one of its atoms is too low, by up to about half where that atom is much the lighter. Reactants and products are each at their lowest found, and apart, from runs that aren't among those timed here. Atoms count as bonded within 1.22 times the sum of their covalent radii plus 0.1 Å, and hollows of different stacking aren't told apart.", "search": "The learned potential PET-MAD began 18 scans and 40 guesses with the bonds half made, and refined the lowest, which it also tried at 24 other places. Another learned potential climbed from 32 copies of the lowest tops. DFT tried 4 of the lowest paths, and a lower one may exist. Moves between sites and conformers are taken to be faster than the step. One calculator jumped between all these structures, which is the likely cause of any warning on its trajectory's energy.", "known_errors": ["Against 15 barriers of small molecules on Ru, Rh, Ir and NiAl, derived from measurements (three are those of functionals that match molecular beams, one of them RPBE), the mean absolute error was 0.41 eV (46% of the mean size) in rev-vdW-DF2, 0.50 (55%) in r²SCAN+rVV10, 0.35 (39%) in optB88-vdW and 0.16 (18%) in RPBE. On average rev-vdW-DF2 put the 7 from the gas 0.56 eV (77%) too low, the 5 splittings on the surface 0.29 eV (31%) too low and the 3 recombinations 0.28 eV (22%) too high. In rev-vdW-DF2, 29 differences between them of over 0.2 eV (0.87 on average) were 58% off, and 86% had the right sign. So rev-vdW-DF2 missed our pass mark (0.2 eV and 25%, with differences under 50% off and 85% right in sign). RPBE met it. Trends between faces are barely tested. No measured case had a halogen, a precursor or a large ligand, or was on Mo or a silicide.", "A random 162 steps were searched again on PET-MAD alone, about three times as hard and from another seed. In rev-vdW-DF2 its top was over 0.1 eV lower (about 14% of a typical barrier) in 24, and that much higher in 11. Only 10 of the lower ones were converged saddles that lead to the products, and those were at most 0.5 eV lower.", "As a test of the program alone, VASP made r²SCAN+rVV10 single points on the same structures for 1099 steps of smaller fragments without spin. Its barriers differed from our DFT code's by a mean 0.004 eV (0.6% of their mean size), and by at most 0.03."], "outcome": "The top is a saddle that was converged on DFT's forces, with a negative curvature along its mode. DFT relaxations from its two sides gave the structures before and after it. Those could stop at 0.05 eV/Å, so either may be a shelf and no true minimum.", "top_above_the_reactants_eV": {"rev-vdW-DF2": 0.66, "r²SCAN+rVV10": 0.73, "optB88-vdW": 0.66, "RPBE": 0.74, "range": "0.08 eV, 11% of their mean size (0.07 eV without RPBE)"}, "reaction_energy_eV": {"rev-vdW-DF2": -0.07, "r²SCAN+rVV10": -0.09, "optB88-vdW": -0.07, "RPBE": -0.14, "range": "0.07 eV, of values near zero (0.02 eV without RPBE)", "signs": "agree"}, "rates": {"about": "By transition-state theory, at kT/h over the highest in free energy of the top and the two sides, with no tunnelling, diffusion or count of equivalent paths. Where two fragments meet, a constant is per site, and is to be multiplied by both coverages. The adsorbate's atoms vibrate harmonically on a rigid slab, with imaginary modes and those under 50 cm⁻¹ raised to that, which understates the entropy of what is loosely bound.", "°C": [200, 300, 400], "forward": {"rev-vdW-DF2_zero_point_change_to_the_top_eV": -0.15, "rev-vdW-DF2_prefactor_over_the_top_at_300_°C_per_s": "4.7e+12", "log10_rate_constant_per_s": {"rev-vdW-DF2": [7.2, 8.3, 9.0], "r²SCAN+rVV10": [6.5, 7.6, 8.5], "optB88-vdW": [7.2, 8.2, 8.9], "RPBE": [6.3, 7.5, 8.3], "range": [0.9, 0.8, 0.7], "range_without_RPBE": [0.7, 0.7, 0.5]}}, "backward": {"rev-vdW-DF2_zero_point_change_to_the_top_eV": -0.02, "rev-vdW-DF2_prefactor_over_the_top_at_300_°C_per_s": "4.8e+11", "log10_rate_constant_per_s": {"rev-vdW-DF2": [4.2, 5.5, 6.4], "r²SCAN+rVV10": [3.3, 4.7, 5.8], "optB88-vdW": [4.1, 5.4, 6.4], "RPBE": [2.5, 4.1, 5.2], "range": [1.7, 1.4, 1.2], "range_without_RPBE": [0.9, 0.8, 0.6]}}}, "in_rev-vdW-DF2": {"apart": {"CH3CH(CH2)CH3*": "C to 1 Al and 1 Ni", "CH3C(CH2)CH3*": "no bond to the slab", "H*": "H to 1 Al and 2 Ni"}, "along_the_path": {"before": {"eV_against_the_top_on_the_structures_mesh": -0.61, "parting_C4–H5_Å": 1.12, "bonded": "C to 1 Al"}, "top": {"eV_against_the_top_on_the_structures_mesh": 0.0, "parting_C4–H5_Å": 1.66, "bonded": "C to 1 Al; H to 1 Ni"}, "after": {"eV_against_the_top_on_the_structures_mesh": -0.41, "parting_C4–H5_Å": 2.7, "bonded": "H to 1 Ni"}}, "at_the_top": {"bonds_to_the_slab_Å": {"C1–Al(s)": [2.21], "H5–Ni(s)": [1.59]}, "own_bonds_Å": {"C1–C4": 1.42, "C4–C6": 1.5, "C4–C10": 1.5}, "bader_charge_e": -0.48, "bader_charges_e": {"C1": -0.42, "C4": -0.01, "C6": 0.02, "C10": 0.02}, "work_function_eV": {"clean": 4.89, "with_it": 4.09}, "d_band_centre_of_the_bonded_atoms_when_clean_eV": -1.53, "largest_move_of_a_slab_atom_Å": 0.25, "wavenumbers_cm-1": "470i 49 72 78 156 159 237 243 366 375 393 620 667 695 810 820 907 952 956 1003 1008 1225 1262 1341 1353 1372 1410 1412 1419 1437 1467 2901 2904 2956 2963 3002 3007 3011 3092", "structure_Å": "C1 0.00 0.00 2.44; H2 0.55 -0.93 2.60; H3 0.58 0.90 2.65; C4 -1.38 0.02 2.78; H5 -2.19 -0.01 1.33; C6 -1.99 1.31 3.25; H7 -3.09 1.30 3.18; H8 -1.60 2.17 2.67; H9 -1.71 1.47 4.31; C10 -2.02 -1.25 3.28; H11 -3.11 -1.24 3.17; H12 -1.61 -2.14 2.76; H13 -1.77 -1.37 4.35; Al(s) -0.25 0.16 0.25; Ni(s) -2.76 0.15 -0.15"}}, "run_times": ["a search for a fragment's poses with the learned potential PET-MAD (77 atoms): 407 s on 16 vCPUs (AMD EPYC).", "a search for a step's saddles with the learned potential PET-MAD (77 atoms): 1,362 s on 16 vCPUs (AMD EPYC).", "rev-vdW-DF2 search for a saddle and its ends in our DFT code, with the learned potential PET-MAD choosing the steps, 2 runs (77 atoms): 408 to 1,013 s each on 16 vCPUs (AMD EPYC).", "rev-vdW-DF2 relaxation of a slab in our DFT code (64 atoms): 23 s on 16 vCPUs (AMD EPYC).", "rev-vdW-DF2 single point on a slab in our DFT code, with a search for lower electronic states, 3 runs (64 to 77 atoms): 12 to 222 s each on 16 vCPUs (AMD EPYC).", "r²SCAN+rVV10 single point on a slab in our DFT code, with a search for lower electronic states, 2 runs (64 to 77 atoms): 68 to 121 s each on 16 vCPUs (AMD EPYC).", "optB88-vdW single point on a slab in our DFT code, with a search for lower electronic states, 2 runs (64 to 77 atoms): 25 to 47 s each on 16 vCPUs (AMD EPYC).", "RPBE single point on a slab in our DFT code, with a search for lower electronic states, 2 runs (64 to 77 atoms): 17 to 52 s each on 16 vCPUs (AMD EPYC).", "searches for saddles and their ends with a learned potential, and not DFT (77 atoms): 23 s on one shared H100.", "rev-vdW-DF2 force constants of an adsorbate by finite differences in our DFT code, 3 runs (77 atoms): 353 to 450 s each on 16 vCPUs (AMD EPYC)."]}